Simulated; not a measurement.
{"formula": "La4Bi3As", "space_group": "Cmmm", "property": "relaxed structure and formation energy", "method": {"name": "r²SCAN+rVV10", "program": "dft"}, "notes": ["A learned potential took the relaxation's first steps, and DFT finished it. No distortion of lower symmetry was looked for, except any that an order of spins or orbitals brings, so the crystal may be unstable against one.", "The hull is built from a list of measured and predicted phases of these elements, in the same method. Most of those were relaxed by a learned potential and then loosely by DFT, which in a few left the potential's cell as it was.", "Without spin–orbit coupling, which lowers free atoms of Tl, Pb, Bi and Po, the cohesive energy is too high.", "The states at the Fermi level are averaged over about 0.1 eV.", "A label such as La1 counts that element's sites, in the structure's order.", "The formation energy is relative to double hcp La, rhombohedral Bi and grey As.", "Our list of phases has no other structure of this formula, so none was compared."], "values": {"formation_energy_eV_per_atom": -1.408, "energy_above_hull_meV_per_atom": 29, "cohesive_energy_eV_per_atom": 4.86, "band_gap_eV": 0.0, "states_at_fermi_level_per_eV_per_atom": 0.08, "unenhanced_sommerfeld_coefficient_mJ_per_K2_per_mol_of_atoms": 0.19, "density_g_per_cm3": 7.55, "volume_Å3_per_atom": 34.57, "magnetic_order": "none", "formation_energy_with_spin_orbit_eV_per_atom": -1.405, "band_gap_with_spin_orbit_eV": 0.0, "states_at_fermi_level_with_spin_orbit_per_eV_per_atom": null, "dimensions_of_bonding": 3, "is_polar": false, "nearest_neighbours_Å": {"La–As": 3.17, "La–Bi": 3.26}, "neighbours": {"La1": "2 As at 3.18 Å and 4 Bi (2 at 3.26 and 2 at 3.34 Å)", "La2": "1 As at 3.17 Å and 5 Bi (4 at 3.26 and 1 at 3.35 Å)", "Bi1": "6 La (4 at 3.34 and 2 at 3.35 Å) [octahedron, angles 87 to 93°]", "Bi2": "6 La at 3.26 Å [octahedron, angles 87 to 93°]", "As": "6 La (2 at 3.17 and 4 at 3.18 Å) [AsLa₆ octahedron]"}, "lowest_mixture_of_other_formulas": [{"formula": "LaBi", "space_group": "Fm-3m", "share_of_atoms": 0.75, "formation_energy_eV_per_atom": -1.305, "structure_is_from": "the Materials Project"}, {"formula": "LaAs", "space_group": "Fm-3m", "share_of_atoms": 0.25, "formation_energy_eV_per_atom": -1.834, "structure_is_from": "the Materials Project"}], "energy_above_that_mixture_meV_per_atom": 29}, "structure": {"cell": {"a": 9.23, "b": 13.032, "c": 4.598}, "sites": [["La", "4g", 0.2373, 0, 0], ["La", "4j", 0, 0.2432, 0.5], ["Bi", "2c", 0.5, 0, 0.5], ["Bi", "4e", 0.25, 0.25, 0], ["As", "2d", 0, 0, 0.5]], "relaxed_in": "r²SCAN+rVV10", "before_relaxation": {"source": "a calculated one from the Alexandria database", "space_group": "Cmmm", "cell": {"a": 9.269, "b": 13.076, "c": 4.614}, "sites": [["La", "4g", 0.2363, 0, 0], ["La", "4j", 0, 0.2427, 0.5], ["Bi", "2c", 0.5, 0, 0.5], ["Bi", "4e", 0.25, 0.25, 0], ["As", "2d", 0, 0, 0.5]]}}, "notes_on_the_results": {"notes": ["The values with spin–orbit coupling rest on a further run, with no atom moved. All the others leave it out. Its states at the Fermi level have no value with spin–orbit coupling, since the further runs, on their own k-points, don't agree well enough with the ground state.", "No lower state came from starting with parallel spins.", "It has no gap, as the valence and conduction bands overlap, by at least 0.25 eV.", "With spin–orbit coupling it has no gap, as the valence and conduction bands overlap by at least 0.56 eV. Without it there is none, as they overlap by at least 0.25 eV. The two overlaps come from different k-points, so a change in them needn't all be the coupling's."], "on_the_method": {"known_error": "On compounds with a large volume per atom in our tests, it missed measured formation enthalpies by 0.06 eV per atom and volumes by 1.7% on average. Its competing phases and elements may have used any of our builds. Put on one zero, their energies agreed within 0.13 meV per atom in nine of ten, but about one magnetic run in fifty ended in another state."}}, "run_times": {"relaxation_and_ground_state": ["The learned potential PET-MAD, first guess at the structure, which DFT may not use (8 atoms): 12 s on 4 vCPUs (AMD EPYC).", "r²SCAN+rVV10 single point, 4 runs (8 atoms): from 12 s (32 k-points, spin-polarised) to 19 s (120 k-points, spin-polarised, light settings) on 4 vCPUs (AMD EPYC), summing to 61 s.", "r²SCAN+rVV10 single point (8 atoms, 336 k-points): 11 s on 16 vCPUs (AMD EPYC).", "r²SCAN+rVV10 relaxation (8 atoms, 128 k-points, 4 steps): 11 s on 16 vCPUs (AMD EPYC).", "r²SCAN+rVV10 single point with band energies, 2 runs (8 atoms, 168 k-points): 15 s (bands at 150 k-points) and 19 s (bands at 454 k-points) on 16 vCPUs (AMD EPYC).", "r²SCAN+rVV10 single point with band energies (8 atoms, 168 k-points, bands at 8 k-points): 17 s on 4 vCPUs (AMD EPYC).", "r²SCAN+rVV10 single point with density of states (8 atoms, 105 k-points, 840-point k-mesh for the density of states): 9 s on 16 vCPUs (Intel Xeon).", "r²SCAN+rVV10+SOC single point with density of states (8 atoms, 105 k-points, 840-point k-mesh for the density of states): 45 s on 16 vCPUs (AMD EPYC).", "r²SCAN+rVV10+SOC single point with band energies (8 atoms, 105 k-points, bands at 12 k-points): 17 s on 16 vCPUs (AMD EPYC).", "Together these used 40 vCPU-minutes."]}}